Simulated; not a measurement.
{"formula": "HfGaSn", "space_group": "Cmcm", "property": "Bader charges", "method": {"name": "r²SCAN, with Bader's analysis of the density", "program": "our DFT code", "known_error": "In our tests on over 100 crystals, our DFT code's and VASP's mean charges of an element differed by 0.01 e in the median, and by about 0.3 e at most, in perchlorates, where our DFT code's match a calculation with all the electrons."}, "notes": ["A Bader charge is not an oxidation state: in a salt it's usually smaller, and in an alloy it also counts how the atoms share the space.", "Our own script averages the atoms' charges, and gives any maximum of the density on a bond between two like atoms of a non-metal or metalloid to those atoms.", "Electrons between the atoms, as in an electride, count as an atom's unless the density has a maximum there.", "The values leave out spin–orbit coupling.", "The remaining notes are on the crystal's structure and ground state.", "r²SCAN puts grey tin, the reference for Sn, about 0.1 eV per atom too far below white tin, the metal (against the real difference in Mehl et al., arXiv:2010.07168). So a metal's formation energy can be about 0.1 eV too high for each Sn atom, as our fit to measured intermetallics also finds, with a wide scatter. That changes its energy above the hull only where elemental Sn is a competing phase."], "values": {"mean_charges_e": {"Hf": 1.32, "Ga": -0.87, "Sn": -0.45}, "mean_basin_volumes_Å3": {"Hf": 16.2, "Ga": 20.4, "Sn": 23.7}}, "structure": {"cell": {"a": 4.105, "b": 14.692, "c": 4}, "sites": [["Hf", "4c", 0, 0.0913, 0.25], ["Ga", "4c", 0, 0.4451, 0.25], ["Sn", "4c", 0, 0.7519, 0.25]], "relaxed_in": "r²SCAN", "starting_structure": "a calculated one from the Alexandria database"}, "ground_state": {"method": "r²SCAN", "program": "our DFT code", "energy_above_hull_meV_per_atom": 72, "magnetic_order": "none"}, "run_times": {"this_property": ["Our DFT code, r²SCAN single point with Bader charges (6 atoms, 792 k-points): 32 s on 4 vCPUs (AMD EPYC)."]}}